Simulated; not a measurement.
{"formula": "Ca3Ir2Ge3", "space_group": "Cmcm", "property": "electric field gradients and quadrupole couplings", "method": {"name": "r²SCAN", "program": "dft", "known_error": "These runs use's own PAW data, which differ from the ground state's."}, "notes": ["The gradients are for atoms at rest. Vzz is the tensor's principal value of largest size. A coupling is the size of eQVzz/h, for the isotope's tabulated quadrupole moment Q (Stone, IAEA, INDC(NDS)-0833, 2021). A site's number counts its element's sites in the structure's order.", "Spin–orbit coupling is left out, which can move the gradients at and beside Ir. In our tests it moved some heavy elements' by next to nothing, and Bi's in Bi₂Se₃ by over half."], "caution": "Some of these results are doubtful; see the notes after them.", "structure": {"cell": {"a": 4.314, "b": 10.747, "c": 14.493}, "sites": [["Ca", "4c", 0, 0.1351, 0.25], ["Ca", "8f", 0, 0.4251, 0.1101], ["Ir", "8f", 0, 0.2888, 0.6013], ["Ge", "4c", 0, 0.8322, 0.25], ["Ge", "8f", 0, 0.1406, 0.0385]], "relaxed_in": "r²SCAN", "starting_structure": "a calculated one from the Alexandria database"}, "values": {"sites": {"Ca1": {"Vzz_1e21_V_per_m2": 2.14, "asymmetry": 0.28, "isotope": "43Ca", "quadrupole_coupling_size_MHz": 2.12, "highest_NQR_line_MHz": 0.45}, "Ca2": {"Vzz_1e21_V_per_m2": -2.29, "asymmetry": 0.38, "isotope": "43Ca", "quadrupole_coupling_size_MHz": 2.26, "highest_NQR_line_MHz": 0.477}, "Ir": {"Vzz_1e21_V_per_m2": 14.9, "asymmetry": 0.32, "Vzz_axis": "towards a neighbouring Ge", "isotope": "191Ir", "quadrupole_coupling_size_MHz": 294, "highest_NQR_line_MHz": 149}, "Ge1": {"Vzz_1e21_V_per_m2": -1.84, "asymmetry": 0.42, "isotope": "73Ge", "quadrupole_coupling_size_MHz": 8.72, "highest_NQR_line_MHz": 1.43}, "Ge2": {"Vzz_1e21_V_per_m2": -10.8, "asymmetry": 0.57, "isotope": "73Ge", "quadrupole_coupling_size_MHz": 51.0, "highest_NQR_line_MHz": 8.27}}}, "ground_state": {"method": "r²SCAN", "program": "dft", "energy_above_hull_meV_per_atom": 25, "magnetic_order": "none"}, "notes_on_the_results": {"notes": ["By Löwdin's projections in the DFT code, Ir's d orbitals hold 8.15 electrons, and dxy + dx²−y² − (dxz + dyz)/2 − dz² is −0.08, with z along the axis of Vzz. These counts move charge from anions to cations, so they compare only between sites with like neighbours, and to about 0.03 electron. A positive imbalance makes Vzz more positive, but uneven p orbitals, which aren't counted, often outweigh it.", "The gradient at Ir is less sure than the known error says.", "At Ca1, Ca2, Ge1 and Ge2, a coarser mesh of k-points may change the gradient by up to a quarter, or by 0.04 × 10²¹ V/m² where it is small."]}, "run_times": {"this_property": ["r²SCAN single point with electric field gradients (16 atoms, 648 k-points): 6.1 min on 4 vCPUs (Intel Xeon).", "r²SCAN single point with electric field gradients on a coarser k-mesh as a check (16 atoms, 288 k-points): 70 s on 4 vCPUs (Intel Xeon).", "r²SCAN single point (16 atoms, 288 k-points): 22 s on 16 vCPUs (AMD EPYC).", "Together these used 35 vCPU-minutes."]}}